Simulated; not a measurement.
{"formula": "MnPt8Zn2", "space_group": "C2/m", "property": "relaxed structure and formation energy", "method": {"name": "r²SCAN", "program": "our DFT code", "known_error": "On magnetic metals in our tests, it missed measured formation enthalpies by 0.08 eV per atom and volumes by 2% on average. Its competing phases and elements may have used any of our builds. Put on one zero, their energies agreed within 0.13 meV per atom in nine of ten, but about one magnetic run in fifty ended in another state."}, "notes": ["A learned potential took the relaxation's first steps, and DFT finished it. No distortion of lower symmetry was looked for, except any that an order of spins or orbitals brings, so the crystal may be unstable against one.", "The values with spin–orbit coupling rest on a further run, with no atom moved and the spins started along c. All the others leave it out. In our tests on six compounds, our DFT code and VASP differed by 0.01 eV per atom on average in the coupling's effect on the formation energy.", "The hull is built from a list of measured and predicted phases of these elements, in the same method. Most of those were relaxed by a learned potential and then loosely by DFT, which in a few left the potential's cell as it was.", "In our tests the cohesive energies of 22 transition metals missed by 0.4 eV per atom on average, and a compound carries its elements' errors in proportion.", "The states at the Fermi level are averaged over about 0.1 eV.", "A label such as Pt1 counts that element's sites, in the structure's order.", "The formation energy is relative to antiferromagnetic δ-Mn (lower in r²SCAN than its usual form), fcc Pt and hcp Zn.", "Our list of phases has no other structure of this formula, so none was compared.", "r²SCAN can give a metal moments that are too large, or that the real one lacks, and can choose the wrong order."], "structure": {"cell": {"a": 13.972, "b": 3.935, "c": 6.202, "beta": 106.46}, "sites": [["Mn", "2a", 0, 0, 0], ["Pt", "4i", 0.0971, 0, 0.4549], ["Pt", "4i", 0.1803, 0, 0.919], ["Pt", "4i", 0.3605, 0, 0.8076], ["Pt", "4i", 0.4537, 0, 0.2749], ["Zn", "4i", 0.2742, 0, 0.3561]], "relaxed_in": "r²SCAN", "before_relaxation": {"source": "a calculated one from the Alexandria database", "space_group": "C2/m", "cell": {"a": 14.071, "b": 3.968, "c": 6.25, "beta": 106.42}, "sites": [["Mn", "2a", 0, 0, 0], ["Pt", "4i", 0.0961, 0, 0.4539], ["Pt", "4i", 0.18, 0, 0.9176], ["Pt", "4i", 0.3615, 0, 0.8102], ["Pt", "4i", 0.4542, 0, 0.274], ["Zn", "4i", 0.274, 0, 0.3566]]}}, "values": {"formation_energy_eV_per_atom": -0.397, "energy_above_hull_meV_per_atom": 52, "cohesive_energy_eV_per_atom": 5.09, "band_gap_eV": 0.0, "states_at_fermi_level_per_eV_per_atom": 0.63, "unenhanced_sommerfeld_coefficient_mJ_per_K2_per_mol_of_atoms": 1.49, "density_g_per_cm3": 17.73, "volume_Å3_per_atom": 14.87, "magnetic_order": "antiferromagnetic", "kind_of_order_is_decided_in_this_method": true, "net_moment_μB_per_formula_unit": 0.0, "formation_energy_with_spin_orbit_eV_per_atom": -0.377, "band_gap_with_spin_orbit_eV": 0.0, "states_at_fermi_level_with_spin_orbit_per_eV_per_atom": 0.62, "dimensions_of_bonding": 3, "is_polar": false, "nearest_neighbours_Å": {"Pt–Zn": 2.66, "Mn–Pt": 2.7}, "neighbours": {"Mn": "12 Pt at 2.70 to 2.80 Å [cuboctahedron]", "Pt1": "3 Zn (2 at 2.70 and 1 at 2.71 Å), 8 Pt at 2.72 to 2.92 Å and 1 Mn at 2.76 Å [cuboctahedron]", "Pt2": "3 Zn (1 at 2.66 and 2 at 2.79 Å), 1 Mn at 2.70 Å and 8 Pt at 2.75 to 2.79 Å [cuboctahedron]", "Pt3": "3 Zn (2 at 2.71 and 1 at 2.72 Å), 7 Pt at 2.72 to 2.82 Å and 2 Mn at 2.79 Å [cuboctahedron]", "Pt4": "1 Zn at 2.70 Å, 9 Pt at 2.72 to 2.82 Å and 2 Mn at 2.80 Å [cuboctahedron]", "Zn": "10 Pt at 2.66 to 2.79 Å and 2 Zn at 2.86 Å [cuboctahedron]"}, "shortest_distances_of_other_pairs_Å": {"Mn–Zn": 3.84, "Mn–Mn": 3.94}, "lowest_mixture_of_other_formulas": [{"formula": "MnPt6Zn", "space_group": "P4/mmm", "share_of_atoms": 0.606, "formation_energy_eV_per_atom": -0.447, "structure_is_from": "Alexandria"}, {"formula": "MnPt15Zn4", "space_group": "P4/mmm", "share_of_atoms": 0.303, "formation_energy_eV_per_atom": -0.398, "structure_is_from": "Alexandria"}, {"formula": "PtZn", "space_group": "P4/mmm", "share_of_atoms": 0.091, "formation_energy_eV_per_atom": -0.632, "structure_is_from": "the Materials Project"}], "energy_above_that_mixture_meV_per_atom": 52}, "run_times": {"relaxation_and_ground_state": ["The learned potential PET-OMat, first guess at the structure, which DFT may not use (11 atoms): 11 s on 4 vCPUs (AMD EPYC).", "Our DFT code, r²SCAN single point (11 atoms, 72 k-points, spin-polarised): 22 s on 4 vCPUs (Intel Xeon).", "Our DFT code, r²SCAN single point, 11 runs (spin-polarised): from 8 s (11 atoms, 288 k-points, light settings) to 49 s (22 atoms, 300 k-points) on 16 vCPUs, summing to 3.5 min.", "Our DFT code, r²SCAN relaxation, 2 runs (spin-polarised): 20 s (11 atoms, 240 k-points, 5 steps) and 48 s (22 atoms, 300 k-points, 4 steps) on 16 vCPUs (AMD EPYC).", "Our DFT code, r²SCAN single point with band energies (22 atoms, 300 k-points, bands at 232 k-points, spin-polarised): 99 s on 16 vCPUs (AMD EPYC).", "Our DFT code, r²SCAN single point with density of states (22 atoms, 81 k-points, 648-point k-mesh for the density of states, spin-polarised): 56 s on 16 vCPUs (AMD EPYC).", "Our DFT code, r²SCAN+SOC single point with density of states (22 atoms, 81 k-points, 648-point k-mesh for the density of states): 3.9 min on 16 vCPUs (Intel Xeon).", "Together these used 3.0 vCPU-hours."]}}